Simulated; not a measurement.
{"material": "Si₀.₀₆₂₅Ge₀.₉₃₇₅/Hg₀.₁₂₅Zn₀.₈₇₅Se on Ge(110)", "family": "junctions between semiconductors of different families", "design": {"substrate": "Ge", "face": "110", "first": "Si0.0625Ge0.9375", "second": "Hg0.125Zn0.875Se"}, "junction": "Si₀.₀₆₂₅Ge₀.₉₃₇₅/Hg₀.₁₂₅Zn₀.₈₇₅Se on Ge(110)", "substrate": "Ge", "face": "110", "method": "VASP. Each layer is strained to the substrate's lattice and relaxed in r²SCAN+rVV10. Its band edges are HSE06's, plus the shift that spin–orbit coupling gives the valence edge in r²SCAN. A superlattice of the two, relaxed in r²SCAN, lines them up. An alloy's conduction edge is the centre of its lowest unfolded valley. Its valence edge comes from the centre of its cell's three top levels, split again by the standard three-band formula, with its parents' calculated splitting under this strain and the cell's own strength of spin–orbit coupling.", "check_against_measurements": {"summary": "Against 14 measured junctions between families, the barrier for holes missed by 0.38 eV on average and by up to 0.75. Ten have germanium or its tin alloy as one side, six of them from one laboratory, and all ten steps came out too large in size. Only two join a III–V to a II–VI, and both came out about 0.2 eV too small. The other two, with silicon and copper chloride, came out 0.6 eV too small, and silicon-rich layers were left out of these rules after that was seen. Ten were measured on (001), where the offset depends on the interface's make-up, and all were calculated on (110). Barriers for electrons missed by 0.34 on average, their changes were no better than predicting none, and the gaps weren't scored.", "properties": {"barrier for holes": {"bar": "missed, with values 0.38 eV off on average against a bar of 0.34, though its error in a change is 0.17 where predicting no change has 0.49", "least_change_taken_as_resolved": "0.65 eV"}}, "failed": {"barrier for electrons": "an error in a change of 0.34 eV, against a bar of 0.17 and 0.33 for predicting no change"}}, "limits": "The atoms are at rest and the interfaces abrupt. Each layer is taken as coherent and uniform, whether or not it could be grown so. This method's gaps are mostly too small, by up to about 0.3 eV in cubic III–V compounds, 0.5 in cubic II–VI ones and 0.9 in ZnO, so it can close a narrow gap that is really open. Real interfaces between families mix and dope each other, which is left out. Against the centre of the top levels in cells of 256 atoms, in r²SCAN without spin–orbit coupling, an alloy's valence edge was mostly within 0.04 eV, but up to 0.12 too low in alloys of very unlike anions, whose highest, partly localised level lay up to 0.18 above it. The small cell also mixes the valleys, so the conduction edge can lie 0.3 eV above the cell's lowest level, and is then uncertain by about 0.1.", "definition": "A barrier is the step in energy that a carrier meets in passing from the first layer into the second, as the mean of the superlattice's two interfaces. For electrons it is the second layer's conduction edge less the first's, and for holes the first layer's valence edge less the second's.", "barriers_eV": {"HSE06": {"electrons": -0.09, "holes": 1.222}, "HSE06 with spin–orbit coupling": {"electrons": -0.09, "holes": 1.201}}, "alignment_as_calculated": "of type II, with electrons in the second layer and holes in the first, whose edges lie 0.65 eV apart (within the method's error of touching), though its smaller barrier is near enough to zero for the method's error to change the type", "first_layer": {"material": "Si0.0625Ge0.9375", "cell": "one special quasirandom structure of 32 atoms", "unstrained_a_by_Vegards_law_A": 5.637, "mean_strain_in_plane_percent": 0.23, "strain_along_growth_axis_percent": -0.13, "mean_tensile_stress_in_plane_GPa": 0.5, "mean_bond_lengths_A": {"Ge–Ge": 2.448, "Si–Ge": 2.41}, "band_gap_eV": {"HSE06": 0.823, "HSE06 with spin–orbit coupling": 0.74}, "HSE06_valleys_above_conduction_edge_eV": {"L": [0.0, 0.0, 0.04, 0.04], "Δ": [0.2, 0.2, 0.21], "Γ": [0.2], "X": [0.38, 0.35, 0.35]}, "splitting_of_top_two_valence_bands_from_its_parents_under_this_strain_eV": 0.018, "small_cells_own_highest_level_above_the_valence_edge_eV": 0.002, "structure_before_relaxing": {"cell_A": [[7.99, 0.0, 0.0], [0.0, 11.3, 0.0], [0.0, 0.0, 7.961]], "symbols": ["Ge", "Si", "Ge", "Ge", "Ge", "Ge", "Ge", "Ge", "Ge", "Ge", "Ge", "Ge", "Ge", "Ge", "Ge", "Si", "Ge", "Ge", "Ge", "Ge", "Ge", "Ge", "Ge", "Ge", "Ge", "Ge", "Ge", "Ge", "Ge", "Ge", "Ge", "Ge"], "positions_A": [[0.0, 0.0, 0.995], [0.0, 1.412, 2.985], [1.998, 2.825, 2.985], [1.998, 4.238, 0.995], [0.0, 0.0, 4.976], [0.0, 1.412, 6.966], [1.998, 2.825, 6.966], [1.998, 4.238, 4.976], [0.0, 5.65, 0.995], [0.0, 7.062, 2.985], [1.998, 8.475, 2.985], [1.998, 9.888, 0.995], [0.0, 5.65, 4.976], [0.0, 7.062, 6.966], [1.998, 8.475, 6.966], [1.998, 9.888, 4.976], [3.995, 0.0, 0.995], [3.995, 1.412, 2.985], [5.993, 2.825, 2.985], [5.993, 4.238, 0.995], [3.995, 0.0, 4.976], [3.995, 1.412, 6.966], [5.993, 2.825, 6.966], [5.993, 4.238, 4.976], [3.995, 5.65, 0.995], [3.995, 7.062, 2.985], [5.993, 8.475, 2.985], [5.993, 9.888, 0.995], [3.995, 5.65, 4.976], [3.995, 7.062, 6.966], [5.993, 8.475, 6.966], [5.993, 9.888, 4.976]]}, "structure_after_relaxing": {"cell_A": [[7.99, 0.0, 0.0], [0.0, 11.3, 0.0], [0.0, 0.0, 7.962]], "symbols": ["Ge", "Si", "Ge", "Ge", "Ge", "Ge", "Ge", "Ge", "Ge", "Ge", "Ge", "Ge", "Ge", "Ge", "Ge", "Si", "Ge", "Ge", "Ge", "Ge", "Ge", "Ge", "Ge", "Ge", "Ge", "Ge", "Ge", "Ge", "Ge", "Ge", "Ge", "Ge"], "positions_A": [[0.001, 0.022, 1.023], [0.004, 1.407, 2.99], [1.97, 2.801, 2.986], [1.993, 4.232, 1.0], [0.028, -0.001, 4.949], [0.005, 1.407, 6.962], [1.997, 2.824, 6.967], [1.993, 4.232, 4.972], [0.005, 5.656, 0.995], [0.005, 7.07, 2.99], [1.998, 8.497, 3.013], [1.993, 9.895, 0.999], [-0.0, 5.649, 4.976], [0.005, 7.071, 6.962], [1.993, 8.503, 6.939], [1.994, 9.895, 4.971], [3.995, -0.002, 0.996], [3.99, 1.407, 2.99], [6.02, 2.794, 2.99], [5.997, 4.232, 1.0], [3.968, -0.024, 4.975], [3.991, 1.407, 6.962], [5.993, 2.817, 6.962], [5.997, 4.232, 4.972], [3.99, 5.648, 1.0], [3.99, 7.07, 2.99], [5.993, 8.473, 2.986], [5.998, 9.895, 0.999], [3.995, 5.642, 4.972], [3.991, 7.07, 6.962], [5.997, 8.48, 6.966], [5.997, 9.895, 4.972]]}}, "second_layer": {"material": "Hg0.125Zn0.875Se", "cell": "one special quasirandom structure of 32 atoms", "unstrained_a_by_Vegards_law_A": 5.712, "mean_strain_in_plane_percent": -1.09, "strain_along_growth_axis_percent": 0.87, "mean_tensile_stress_in_plane_GPa": -1.2, "mean_bond_lengths_A": {"Hg–Se": 2.618, "Zn–Se": 2.443}, "band_gap_eV": {"HSE06": 1.955, "HSE06 with spin–orbit coupling": 1.851}, "HSE06_valleys_above_conduction_edge_eV": {"Γ": [0.0], "L": [1.39, 1.36, 1.24, 1.2], "X": [1.74, 1.77, 1.61], "Δ": [1.84, 1.87, 1.7]}, "splitting_of_top_two_valence_bands_from_its_parents_under_this_strain_eV": 0.069, "small_cells_own_highest_level_above_the_valence_edge_eV": 0.007, "structure_before_relaxing": {"cell_A": [[7.99, 0.0, 0.0], [0.0, 11.3, 0.0], [0.0, 0.0, 8.131]], "symbols": ["Hg", "Se", "Zn", "Se", "Zn", "Se", "Hg", "Se", "Zn", "Se", "Zn", "Se", "Zn", "Se", "Zn", "Se", "Zn", "Se", "Zn", "Se", "Zn", "Se", "Zn", "Se", "Zn", "Se", "Zn", "Se", "Zn", "Se", "Zn", "Se"], "positions_A": [[0.0, 0.0, 1.016], [0.0, 1.412, 3.049], [1.998, 2.825, 3.049], [1.998, 4.238, 1.016], [0.0, 0.0, 5.082], [0.0, 1.412, 7.115], [1.998, 2.825, 7.115], [1.998, 4.238, 5.082], [0.0, 5.65, 1.016], [0.0, 7.062, 3.049], [1.998, 8.475, 3.049], [1.998, 9.888, 1.016], [0.0, 5.65, 5.082], [0.0, 7.062, 7.115], [1.998, 8.475, 7.115], [1.998, 9.888, 5.082], [3.995, 0.0, 1.016], [3.995, 1.412, 3.049], [5.993, 2.825, 3.049], [5.993, 4.238, 1.016], [3.995, 0.0, 5.082], [3.995, 1.412, 7.115], [5.993, 2.825, 7.115], [5.993, 4.238, 5.082], [3.995, 5.65, 1.016], [3.995, 7.062, 3.049], [5.993, 8.475, 3.049], [5.993, 9.888, 1.016], [3.995, 5.65, 5.082], [3.995, 7.062, 7.115], [5.993, 8.475, 7.115], [5.993, 9.888, 5.082]]}, "structure_after_relaxing": {"cell_A": [[7.99, 0.0, 0.0], [0.0, 11.3, 0.0], [0.0, 0.0, 8.148]], "symbols": ["Hg", "Se", "Zn", "Se", "Zn", "Se", "Hg", "Se", "Zn", "Se", "Zn", "Se", "Zn", "Se", "Zn", "Se", "Zn", "Se", "Zn", "Se", "Zn", "Se", "Zn", "Se", "Zn", "Se", "Zn", "Se", "Zn", "Se", "Zn", "Se"], "positions_A": [[-0.004, 0.0, 1.056], [-0.003, 1.511, 3.191], [2.026, 2.848, 3.076], [1.994, 4.338, 1.149], [-0.022, -0.049, 5.068], [-0.115, 1.404, 7.0], [2.039, 2.884, 7.123], [2.002, 4.368, 4.967], [-0.03, 5.697, 1.037], [-0.012, 7.088, 3.054], [2.016, 8.461, 3.078], [2.118, 9.767, 1.017], [-0.029, 5.701, 5.072], [-0.0, 7.049, 7.127], [2.012, 8.453, 7.104], [1.999, 9.87, 5.09], [4.019, -0.015, 1.044], [3.999, 1.398, 3.056], [5.965, 2.871, 3.073], [5.992, 4.228, 1.017], [4.01, -0.022, 5.07], [4.117, 1.291, 7.132], [5.965, 2.878, 7.109], [5.978, 4.264, 5.091], [4.021, 5.683, 1.037], [4.008, 7.054, 3.063], [5.976, 8.462, 3.074], [5.882, 9.738, 1.017], [4.018, 5.696, 5.073], [3.989, 7.015, 7.12], [5.972, 8.433, 7.103], [5.985, 9.836, 5.082]]}}, "superlattice_before_relaxing": {"cell_A": [[7.99, 0.0, 0.0], [0.0, 11.3, 0.0], [0.0, 0.0, 32.22]], "symbols": ["Ge", "Si", "Ge", "Ge", "Ge", "Ge", "Ge", "Ge", "Ge", "Ge", "Ge", "Ge", "Ge", "Ge", "Ge", "Si", "Ge", "Ge", "Ge", "Ge", "Ge", "Ge", "Ge", "Ge", "Ge", "Ge", "Ge", "Ge", "Ge", "Ge", "Ge", "Ge", "Ge", "Si", "Ge", "Ge", "Ge", "Ge", "Ge", "Ge", "Ge", "Ge", "Ge", "Ge", "Ge", "Ge", "Ge", "Si", "Ge", "Ge", "Ge", "Ge", "Ge", "Ge", "Ge", "Ge", "Ge", "Ge", "Ge", "Ge", "Ge", "Ge", "Ge", "Ge", "Hg", "Se", "Zn", "Se", "Zn", "Se", "Hg", "Se", "Zn", "Se", "Zn", "Se", "Zn", "Se", "Zn", "Se", "Zn", "Se", "Zn", "Se", "Zn", "Se", "Zn", "Se", "Zn", "Se", "Zn", "Se", "Zn", "Se", "Zn", "Se", "Hg", "Se", "Zn", "Se", "Zn", "Se", "Hg", "Se", "Zn", "Se", "Zn", "Se", "Zn", "Se", "Zn", "Se", "Zn", "Se", "Zn", "Se", "Zn", "Se", "Zn", "Se", "Zn", "Se", "Zn", "Se", "Zn", "Se", "Zn", "Se"], "positions_A": [[0.001, 0.022, 1.023], [0.004, 1.407, 2.99], [1.97, 2.801, 2.986], [1.993, 4.232, 1.0], [0.028, 11.299, 4.949], [0.005, 1.407, 6.962], [1.997, 2.824, 6.967], [1.993, 4.232, 4.972], [0.005, 5.656, 0.995], [0.005, 7.07, 2.99], [1.998, 8.497, 3.013], [1.993, 9.895, 0.999], [7.99, 5.649, 4.976], [0.005, 7.071, 6.962], [1.993, 8.503, 6.939], [1.994, 9.895, 4.971], [3.995, 11.298, 0.996], [3.99, 1.407, 2.99], [6.02, 2.794, 2.99], [5.997, 4.232, 1.0], [3.968, 11.276, 4.975], [3.991, 1.407, 6.962], [5.993, 2.817, 6.962], [5.997, 4.232, 4.972], [3.99, 5.648, 1.0], [3.99, 7.07, 2.99], [5.993, 8.473, 2.986], [5.998, 9.895, 0.999], [3.995, 5.642, 4.972], [3.991, 7.07, 6.962], [5.997, 8.48, 6.966], [5.997, 9.895, 4.972], [0.001, 0.022, 8.984], [0.004, 1.407, 10.952], [1.97, 2.801, 10.947], [1.993, 4.232, 8.961], [0.028, 11.299, 12.91], [0.005, 1.407, 14.924], [1.997, 2.824, 14.928], [1.993, 4.232, 12.934], [0.005, 5.656, 8.957], [0.005, 7.07, 10.951], [1.998, 8.497, 10.974], [1.993, 9.895, 8.961], [7.99, 5.649, 12.938], [0.005, 7.071, 14.924], [1.993, 8.503, 14.901], [1.994, 9.895, 12.933], [3.995, 11.298, 8.957], [3.99, 1.407, 10.951], [6.02, 2.794, 10.952], [5.997, 4.232, 8.961], [3.968, 11.276, 12.937], [3.991, 1.407, 14.924], [5.993, 2.817, 14.924], [5.997, 4.232, 12.934], [3.99, 5.648, 8.961], [3.99, 7.07, 10.951], [5.993, 8.473, 10.948], [5.998, 9.895, 8.961], [3.995, 5.642, 12.933], [3.991, 7.07, 14.924], [5.997, 8.48, 14.928], [5.997, 9.895, 12.934], [7.986, 0.0, 16.979], [7.987, 1.511, 19.115], [2.026, 2.848, 18.999], [1.994, 4.338, 17.072], [7.968, 11.251, 20.991], [7.875, 1.404, 22.924], [2.039, 2.884, 23.046], [2.002, 4.368, 20.89], [7.961, 5.697, 16.96], [7.978, 7.088, 18.978], [2.016, 8.461, 19.001], [2.118, 9.767, 16.94], [7.961, 5.701, 20.995], [7.99, 7.049, 23.051], [2.012, 8.453, 23.028], [1.999, 9.87, 21.014], [4.019, 11.285, 16.968], [3.999, 1.398, 18.98], [5.965, 2.871, 18.996], [5.992, 4.228, 16.94], [4.01, 11.278, 20.993], [4.117, 1.291, 23.056], [5.965, 2.878, 23.033], [5.978, 4.264, 21.015], [4.021, 5.683, 16.96], [4.008, 7.054, 18.986], [5.976, 8.462, 18.997], [5.882, 9.738, 16.94], [4.018, 5.696, 20.996], [3.989, 7.015, 23.043], [5.972, 8.433, 23.026], [5.985, 9.836, 21.005], [7.986, 0.0, 25.128], [7.987, 1.511, 27.263], [2.026, 2.848, 27.147], [1.994, 4.338, 25.221], [7.968, 11.251, 29.139], [7.875, 1.404, 31.072], [2.039, 2.884, 31.194], [2.002, 4.368, 29.038], [7.961, 5.697, 25.108], [7.978, 7.088, 27.126], [2.016, 8.461, 27.149], [2.118, 9.767, 25.088], [7.961, 5.701, 29.143], [7.99, 7.049, 31.199], [2.012, 8.453, 31.176], [1.999, 9.87, 29.162], [4.019, 11.285, 25.116], [3.999, 1.398, 27.128], [5.965, 2.871, 27.144], [5.992, 4.228, 25.088], [4.01, 11.278, 29.141], [4.117, 1.291, 31.204], [5.965, 2.878, 31.181], [5.978, 4.264, 29.163], [4.021, 5.683, 25.108], [4.008, 7.054, 27.134], [5.976, 8.462, 27.145], [5.882, 9.738, 25.088], [4.018, 5.696, 29.144], [3.989, 7.015, 31.191], [5.972, 8.433, 31.174], [5.985, 9.836, 29.154]]}, "superlattice_after_relaxing": {"cell_A": [[7.99, 0.0, 0.0], [0.0, 11.3, 0.0], [0.0, 0.0, 32.22]], "symbols": ["Ge", "Si", "Ge", "Ge", "Ge", "Ge", "Ge", "Ge", "Ge", "Ge", "Ge", "Ge", "Ge", "Ge", "Ge", "Si", "Ge", "Ge", "Ge", "Ge", "Ge", "Ge", "Ge", "Ge", "Ge", "Ge", "Ge", "Ge", "Ge", "Ge", "Ge", "Ge", "Ge", "Si", "Ge", "Ge", "Ge", "Ge", "Ge", "Ge", "Ge", "Ge", "Ge", "Ge", "Ge", "Ge", "Ge", "Si", "Ge", "Ge", "Ge", "Ge", "Ge", "Ge", "Ge", "Ge", "Ge", "Ge", "Ge", "Ge", "Ge", "Ge", "Ge", "Ge", "Hg", "Se", "Zn", "Se", "Zn", "Se", "Hg", "Se", "Zn", "Se", "Zn", "Se", "Zn", "Se", "Zn", "Se", "Zn", "Se", "Zn", "Se", "Zn", "Se", "Zn", "Se", "Zn", "Se", "Zn", "Se", "Zn", "Se", "Zn", "Se", "Hg", "Se", "Zn", "Se", "Zn", "Se", "Hg", "Se", "Zn", "Se", "Zn", "Se", "Zn", "Se", "Zn", "Se", "Zn", "Se", "Zn", "Se", "Zn", "Se", "Zn", "Se", "Zn", "Se", "Zn", "Se", "Zn", "Se", "Zn", "Se"], "positions_A": [[-0.016, 0.038, 1.108], [-0.005, 1.58, 2.966], [1.967, 2.961, 3.043], [1.989, 4.447, 1.127], [0.03, 11.47, 4.927], [0.005, 1.583, 6.935], [1.995, 2.995, 7.006], [1.992, 4.387, 5.017], [-0.058, 5.746, 1.088], [-0.013, 7.276, 2.999], [1.996, 8.683, 3.013], [1.983, 9.942, 0.918], [7.989, 5.804, 4.961], [0.002, 7.237, 6.948], [1.991, 8.672, 6.944], [1.992, 10.063, 4.977], [4.006, 11.308, 1.05], [3.996, 1.579, 2.944], [6.02, 2.973, 2.984], [5.994, 4.262, 0.9], [3.96, 11.451, 4.952], [3.985, 1.577, 6.95], [5.99, 2.985, 6.97], [5.993, 4.39, 4.976], [4.046, 5.736, 1.106], [4.002, 7.275, 3.004], [5.988, 8.677, 3.027], [6.002, 9.913, 0.938], [3.991, 5.798, 4.956], [3.987, 7.236, 6.942], [5.993, 8.648, 6.98], [5.994, 10.083, 5.003], [-0.002, 0.191, 8.94], [0.002, 1.564, 10.9], [1.967, 2.957, 10.964], [1.99, 4.406, 8.99], [0.027, 11.456, 12.838], [0.007, 1.622, 14.774], [2.055, 2.919, 14.82], [2.008, 4.441, 12.916], [0.001, 5.828, 8.951], [0.001, 7.238, 10.948], [1.992, 8.669, 10.989], [1.988, 10.065, 8.968], [7.989, 5.838, 12.947], [0.009, 7.121, 15.022], [2.007, 8.52, 14.83], [1.999, 10.068, 12.959], [3.993, 11.463, 8.945], [3.99, 1.566, 10.945], [6.02, 2.952, 10.962], [5.995, 4.4, 8.972], [3.966, 11.457, 12.946], [3.986, 1.437, 15.031], [5.936, 2.904, 14.825], [5.982, 4.438, 12.921], [3.989, 5.82, 8.944], [3.991, 7.259, 10.916], [5.996, 8.65, 10.97], [5.998, 10.064, 8.974], [3.996, 5.847, 12.886], [3.985, 7.091, 14.976], [5.982, 8.491, 14.859], [5.989, 10.068, 12.971], [7.997, 0.141, 16.742], [7.989, 1.308, 19.152], [2.012, 2.644, 18.969], [1.995, 4.126, 16.97], [7.972, 11.07, 21.027], [7.881, 1.223, 22.959], [2.038, 2.724, 22.988], [2.005, 4.208, 20.832], [7.993, 5.63, 16.902], [7.985, 6.897, 19.01], [2.016, 8.264, 19.012], [2.076, 9.702, 17.003], [7.96, 5.527, 21.029], [7.994, 6.878, 23.068], [2.014, 8.281, 23.032], [2.003, 9.689, 21.016], [3.995, 11.258, 16.928], [3.998, 1.227, 19.044], [5.978, 2.659, 19.024], [5.993, 4.127, 16.994], [4.016, 11.089, 21.029], [4.115, 1.122, 23.067], [5.97, 2.697, 23.034], [5.98, 4.091, 21.021], [3.991, 5.629, 16.884], [4.008, 6.871, 19.005], [5.982, 8.27, 18.985], [5.92, 9.715, 17.0], [4.023, 5.526, 21.025], [3.992, 6.846, 23.064], [5.977, 8.263, 23.028], [5.99, 9.649, 20.999], [7.992, -0.146, 25.187], [7.989, 1.356, 27.328], [2.029, 2.684, 27.125], [1.995, 4.155, 25.187], [7.979, 11.075, 29.19], [7.914, 1.22, 31.177], [2.011, 2.94, 31.401], [2.008, 4.166, 29.029], [7.966, 5.517, 25.112], [7.98, 6.905, 27.129], [2.019, 8.267, 27.119], [2.114, 9.599, 25.083], [7.974, 5.488, 29.128], [7.989, 6.962, 31.141], [1.988, 8.468, 31.246], [2.001, 9.697, 29.104], [4.019, 11.107, 25.114], [4.0, 1.235, 27.111], [5.964, 2.704, 27.122], [5.996, 4.057, 25.077], [4.009, 11.088, 29.098], [4.074, 1.213, 31.11], [5.99, 2.773, 31.226], [5.983, 4.082, 29.14], [4.02, 5.503, 25.118], [4.014, 6.87, 27.151], [5.981, 8.28, 27.116], [5.893, 9.575, 25.079], [4.012, 5.5, 29.162], [3.992, 6.974, 31.171], [5.996, 8.465, 31.245], [5.992, 9.677, 29.1]]}, "run_times": ["r²SCAN+rVV10 relaxation of a strained layer in VASP, 2 runs (32 atoms): 1,799 to 2,094 s each on 16 vCPUs (AMD EPYC, Intel Xeon).", "r²SCAN and HSE06 levels of a strained layer in VASP, 2 runs (32 atoms): 2,319 to 3,511 s each on 16 vCPUs (Intel Xeon).", "r²SCAN levels of a strained layer, without and with spin–orbit coupling, in VASP, 2 runs (32 atoms): 662 to 944 s each on 16 vCPUs (AMD EPYC, Intel Xeon).", "r²SCAN relaxation of the superlattice in VASP, 2 runs (128 atoms): 2,598 to 5,344 s each on 60 vCPUs (AMD EPYC)."]}